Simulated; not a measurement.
{"formula": "Sc5Bi4Te", "space_group": "I4/m", "property": "Bader charges", "method": {"name": "r²SCAN+rVV10, with Bader's analysis of the density", "program": "our DFT code", "known_error": "In our tests on over 100 crystals, our DFT code's and VASP's mean charges of an element differed by 0.01 e in the median, and by about 0.3 e at most, in perchlorates, where our DFT code's match a calculation with all the electrons."}, "notes": ["A Bader charge is not an oxidation state: in a salt it's usually smaller, and in an alloy it also counts how the atoms share the space.", "Our own script averages the atoms' charges, and gives any maximum of the density on a bond between two like atoms of a non-metal or metalloid to those atoms.", "Electrons between the atoms, as in an electride, count as an atom's unless the density has a maximum there.", "The values leave out spin–orbit coupling."], "structure": {"cell": {"a": 9.421, "c": 5.958}, "sites": [["Sc", "2a", 0, 0, 0], ["Sc", "8h", 0.1986, 0.3992, 0], ["Bi", "8h", 0.1, 0.7006, 0], ["Te", "2b", 0, 0, 0.5]], "relaxed_in": "r²SCAN+rVV10", "starting_structure": "a calculated one from the Alexandria database"}, "values": {"mean_charges_e": {"Sc": 1.55, "Bi": -1.58, "Te": -1.41}, "mean_basin_volumes_Å3": {"Sc": 12.7, "Bi": 40.5, "Te": 38.9}}, "ground_state": {"method": "r²SCAN+rVV10", "program": "our DFT code", "energy_above_hull_meV_per_atom": 8, "magnetic_order": "none"}, "run_times": {"this_property": ["Our DFT code, r²SCAN+rVV10 single point with Bader charges (10 atoms, 320 k-points): 12 s on 16 vCPUs (AMD EPYC)."]}}